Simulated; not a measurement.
{"formula": "YTiRh2", "space_group": "P4/mmm", "property": "Bader charges", "method": {"name": "r²SCAN, with Bader's analysis of the density", "program": "our DFT code", "known_error": "In our tests on over 100 crystals, our DFT code's and VASP's mean charges of an element differed by 0.01 e in the median, and by about 0.3 e at most, in perchlorates, where our DFT code's match a calculation with all the electrons."}, "notes": ["A Bader charge is not an oxidation state: in a salt it's usually smaller, and in an alloy it also counts how the atoms share the space.", "Our own script averages the atoms' charges, and gives any maximum of the density on a bond between two like atoms of a non-metal or metalloid to those atoms.", "Electrons between the atoms, as in an electride, count as an atom's unless the density has a maximum there."], "values": {"mean_charges_e": {"Y": 1.54, "Ti": 1.5, "Rh": -1.52}, "mean_basin_volumes_Å3": {"Y": 14.7, "Ti": 9.5, "Rh": 22.4}}, "structure": {"cell": {"a": 3.138, "c": 7.009}, "sites": [["Y", "1a", 0, 0, 0], ["Ti", "1b", 0, 0, 0.5], ["Rh", "2h", 0.5, 0.5, 0.2914]], "relaxed_in": "r²SCAN", "starting_structure": "a calculated one from the Alexandria database"}, "ground_state": {"method": "r²SCAN", "program": "our DFT code", "energy_above_hull_meV_per_atom": 41, "magnetic_order": "none"}, "run_times": {"this_property": ["Our DFT code, r²SCAN single point with Bader charges (4 atoms, 3,072 k-points): 17 s on 4 vCPUs (AMD EPYC)."]}}